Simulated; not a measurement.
{"formula": "Nb9Co4Ge", "space_group": "I4/mcm", "property": "magnetic ground state among collinear orders", "method": {"name": "r²SCAN", "program": "dft", "known_error": "On metals of V to Ni other than oxides and halides in our tests, it told rightly whether a magnet has a net moment or is an antiferromagnet in 82 of 96, made strong magnets' net moments 14% too large on average, and gave moments to 13 of 22 that have no magnetic order. Its competing phases and elements may have used one too. Put on one zero, their energies agreed within 0.13 meV per atom in nine of ten, but about one magnetic run in fifty ended in another state."}, "notes": ["The moments are spins alone, and a site's is that within a sphere whose radius is about 0.4 of its atom's shortest bond.", "A label such as Nb2 counts that element's sites, in the structure's order.", "r²SCAN puts the magnetic metals Cr, Fe and Co too low in energy beside many of their compounds, so one that has been made can seem unstable, most of all where that element is among its competing phases.", "r²SCAN can give a metal moments that are too large, or that the real one lacks, and can choose the wrong order."], "caution": "Some of these results are doubtful; see the notes after them.", "structure": {"cell": {"a": 13.106, "c": 5.078}, "sites": [["Nb", "4b", 0, 0.5, 0.25], ["Nb", "16k", 0.0691, 0.2949, 0], ["Nb", "16k", 0.0863, 0.8339, 0], ["Co", "8e", 0.25, 0.25, 0.25], ["Co", "8h", 0.1325, 0.6325, 0], ["Ge", "4a", 0, 0, 0.25]], "relaxed_in": "r²SCAN", "starting_structure": "a calculated one from the Materials Project"}, "values": {"magnetic_order": "antiferromagnetic", "kind_of_order_is_decided_in_this_method": false, "net_moment_μB_per_formula_unit": 0.0, "site_moments_μB": {"Nb2": 0.0, "Co1": [1.31, -1.31], "Co2": [1.09, -1.09]}, "list_of_orders": [{"order": "the ground state's order (spins opposed in half of the Co1–Co2 pairs at 2.51 Å, half of the Co2–Co2 pairs at 4.31 Å, all at 4.93 Å and half of the Co1–Co1 pairs at 6.55 Å)", "energy_meV_per_magnetic_atom": -28}, {"order": "spins opposed in half of the Co1–Co2 pairs at 2.51 Å, none of the Co2–Co2 pairs at 4.31 Å, none at 4.93 Å and all of the Co1–Co1 pairs at 6.55 Å", "energy_meV_per_magnetic_atom": -25}, {"order": "spins opposed in half of the Co1–Co2 pairs at 2.51 Å, half of the Co2–Co2 pairs at 4.31 Å, half at 4.93 Å and half of the Co1–Co1 pairs at 6.55 Å", "energy_meV_per_magnetic_atom": -25}, {"order": "spins opposed in all of the Co1–Co2 pairs at 2.51 Å, half of the Co2–Co2 pairs at 4.31 Å, all at 4.93 Å and half of the Co1–Co1 pairs at 6.55 Å", "energy_meV_per_magnetic_atom": -11.0}, {"order": "parallel spins", "energy_meV_per_magnetic_atom": 0}]}, "ground_state": {"method": "r²SCAN", "program": "dft", "energy_above_hull_meV_per_atom": 39}, "notes_on_the_results": {"notes": ["By their coarse meshes of k-points, the list's energies can be several meV off.", "The magnetic order is undecided, since the lowest states are too close to rank with confidence. One of them has a net moment of 0.7 μB per formula unit, and the values are for another. Spins are opposed in half of the Co1–Co2 pairs at 2.52 Å and in all of the Co1–Co1 pairs at 2.54 Å.", "This is the lowest state found from 34 collinear starts. The list's distances and energies, per Co, are from rougher runs with fewer k-points, on the structure relaxed from parallel spins. With the two compared states relaxed and with the full k-points, this state lies 30 meV per Co below parallel spins. The list leaves out further states, from −24 up.", "In its magnetic order, a distortion shifts atoms by up to 0.01 Å, which is averaged out in the structure that is given."]}}